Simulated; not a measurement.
{"formula": "Mn3OF8", "space_group": "Cc", "property": "Bader charges", "method": {"name": "r²SCAN+U (U = 1.7 eV on Mn), with Bader's analysis of the density", "program": "our DFT code", "known_error": "In our tests on over 100 crystals, our DFT code's and VASP's mean charges of an element differed by 0.01 e in the median, and by about 0.3 e at most, in perchlorates, where our DFT code's match a calculation with all the electrons."}, "notes": ["Sites are numbered by element in the order of the structure's list, and are given only where an element's atoms differ by 0.05 e or more.", "A Bader charge is not an oxidation state: in a salt it's usually smaller, and in an alloy it also counts how the atoms share the space.", "Our own script averages the atoms' charges, and gives any maximum of the density on a bond between two like atoms of a non-metal or metalloid to those atoms.", "The remaining notes are on the crystal's structure and ground state.", "In our tests on five chlorides and bromides, the gap in r²SCAN with a U was up to 1.5 eV too narrow. We have tested no fluoride, whose gap may be several eV too narrow.", "r²SCAN+U can choose the wrong magnetic order, or give one to a crystal that really has none."], "values": {"mean_charges_e": {"Mn": 2.1, "O": -0.87, "F": -0.68}, "charges_of_unlike_sites_e": {"Mn1": 2.03, "Mn2": 2.19, "Mn3": 2.09, "F1": -0.66, "F2": -0.66, "F3": -0.71, "F4": -0.68, "F5": -0.67, "F6": -0.68, "F7": -0.7, "F8": -0.68}, "mean_basin_volumes_Å3": {"Mn": 7.2, "O": 14.0, "F": 13.3}}, "structure": {"cell": {"a": 8.558, "b": 4.969, "c": 13.345, "beta": 91.76}, "sites": [["Mn", "4a", 0, 0.0183, 0], ["Mn", "4a", 0.1625, 0.4559, 0.1554], ["Mn", "4a", 0.3282, 0.0352, 0.827], ["O", "4a", 0.1532, 0.1726, 0.0783], ["F", "4a", 0.0075, 0.3492, 0.2366], ["F", "4a", 0.0251, 0.3459, 0.5813], ["F", "4a", 0.1537, 0.0985, 0.4113], ["F", "4a", 0.1885, 0.2239, 0.7453], ["F", "4a", 0.3087, 0.2863, 0.2416], ["F", "4a", 0.329, 0.3908, 0.5849], ["F", "4a", 0.3515, 0.3452, 0.9121], ["F", "4a", 0.4646, 0.1476, 0.4077]], "relaxed_in": "r²SCAN+U (U = 1.7 eV on Mn)", "starting_structure": "a calculated one from the Materials Project"}, "ground_state": {"method": "r²SCAN+U", "program": "our DFT code", "energy_above_hull_meV_per_atom": 53, "magnetic_order": "ferromagnetic"}, "run_times": {"this_property": ["Our DFT code, r²SCAN+U single point with Bader charges (24 atoms, 144 k-points, spin-polarised): 69 s on 16 vCPUs (AMD EPYC)."]}}